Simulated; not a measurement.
{"formula": "LaSc2Cu9", "space_group": "P6_3/mmc", "property": "orbital make-up of the electronic states", "method": {"name": "r²SCAN, with Löwdin's projections of the states", "program": "our DFT code", "known_error": "In our tests on 61 crystals, our DFT code and VASP agreed within 0.05 eV on a centre and 1 point on a share nine times in ten, but another choice of orbitals often changes a share by 10 to 60% of itself, and typically moves a centre by 0.1 eV, or by 0.3 for an early metal's d and 0.7 for a metal's p."}, "notes": ["Our DFT code projects the states on free atoms' orbitals, made orthogonal by Löwdin's method, and our own script averages over energy, so counts and shares are approximate.", "A shell's centre is the mean energy of the middle 80% of its filled states, over all its element's atoms, and its marks are the means around their 10% and 90% points. Its count includes its share of the bonds, so a formally empty shell has one too.", "Energies are from the Fermi level, and states are counted down to −12 eV, or −17 for La 5d and Sc 3d. A shell may have gaps between its marks, so its centre is a mean and needn't be a level. Weight in a distant band can pull a mark far out, and the centre too.", "Densities of states are of both spins, and are converged to about 5%, except beside narrow peaks and in dips. Those at the Fermi level are averaged over about 0.1 eV, so beside a steep edge they take in its tail.", "The rest of the states lies in shells that aren't named, such as most elements' outer s, or in no orbital, as between the atoms. Most metals' empty p shells aren't projected on, so their neighbours' counts and shares take in part of that weight.", "The d shells of La and Sc are wide enough to take in part of the neighbours' states, so their weight in the filled states and at the Fermi level can be too high.", "The f shell of La is empty in the free atom, so its count is mixed in from other states, and its weight in the filled states and at the Fermi level depends much on the projection."], "values": {"filled_shells": {"La 5d": {"electrons_per_atom": 2.7, "centre_eV": -2.67, "lower_mark_eV": -5.5, "upper_mark_eV": -0.2}, "La 4f": {"electrons_per_atom": 0.2, "centre_eV": -2.38, "lower_mark_eV": -4.3, "upper_mark_eV": -0.2}, "Sc 3d": {"electrons_per_atom": 1.9, "centre_eV": -2.07, "lower_mark_eV": -4.8, "upper_mark_eV": -0.2}, "Cu 3d": {"electrons_per_atom": 9.7, "centre_eV": -3.22, "lower_mark_eV": -4.3, "upper_mark_eV": -2.2}}, "states_at_the_fermi_level_per_eV_per_atom": 0.7, "mean_states_per_eV_per_atom_in_ranges_from_the_fermi_level": {"−1.5 to 0 eV": 0.47, "−0.3 to 0 eV": 0.73, "0 to 0.3 eV": 0.62, "0 to 1.5 eV": 0.74}, "shares_at_the_fermi_level_percent": {"Sc 3d": 28, "Cu 3d": 20, "La 5d": 15, "La 4f": 1, "the rest": 36}, "states_at_the_fermi_level_per_eV_per_atom_of_its_element": {"La 5d": 1.29, "La 4f": 0.11, "Sc 3d": 1.17, "Cu 3d": 0.19}}, "structure": {"cell": {"a": 5.083, "c": 16.222}, "sites": [["La", "2c", "1/3", "2/3", 0.25], ["Sc", "4f", "1/3", "2/3", 0.0307], ["Cu", "2a", 0, 0, 0], ["Cu", "2b", 0, 0, 0.25], ["Cu", "2d", "1/3", "2/3", 0.75], ["Cu", "12k", 0.1681, 0.3362, 0.6218]], "relaxed_in": "r²SCAN", "starting_structure": "a calculated one from the Alexandria database"}, "ground_state": {"method": "r²SCAN", "program": "our DFT code", "energy_above_hull_meV_per_atom": 33, "magnetic_order": "none"}, "notes_on_the_results": {"notes": ["Within 1.5 eV of the Fermi level the density of states, per eV and atom and averaged over about 0.1 eV, is highest (1.37) at +0.65 eV. It stays above half of that from +0.33 to +0.88 eV. Within 1.5 eV of the Fermi level it is lowest (0.32) at −1.25 eV."]}, "run_times": {"this_property": ["Our DFT code, r²SCAN single point with density of states (24 atoms, 192 k-points, 900-point k-mesh for the density of states): 76 s on 16 vCPUs (Intel Xeon)."]}}